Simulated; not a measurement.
{"formula": "Pt2GaCrO8", "space_group": "Cmmm", "property": "magnetic moments under pressure", "method": {"name": "r²SCAN, from cells of slightly less and more volume with the shape and atoms relaxed, at 0 K", "program": "dft", "known_error": "In our tests of r²SCAN on three strongly magnetic metals, the net moment's fall with pressure was within 12% of the measured one in two of them, but three times too small in YFe₂, and in 29 crystals whose d ln m/d ln V was 1 or more, another meta-GGA found no magnetic order in half, and typically differed by a factor of two in the rest."}, "notes": ["The values leave out spin–orbit coupling.", "The remaining notes are on the crystal's structure and ground state.", "Without a U, r²SCAN can turn an insulating oxide or halide with moments into a metal.", "r²SCAN can give a metal moments that are too large, or that the real one lacks, and can choose the wrong order."], "structure": {"cell": {"a": 6.321, "b": 6.376, "c": 6.112}, "sites": [["Pt", "4k", 0, 0, 0.2512], ["Ga", "2b", 0.5, 0, 0], ["Cr", "2c", 0.5, 0, 0.5], ["O", "4i", 0, 0.1949, 0], ["O", "4j", 0, 0.2005, 0.5], ["O", "8o", 0.311, 0, 0.2567]], "relaxed_in": "r²SCAN", "starting_structure": "a calculated one, made by putting other elements into a structure from the Materials Project or the Crystallography Open Database and relaxing it with the learned potential PET-OMat"}, "values": {"log_moment_slope_with_log_volume": 2.12, "hydrostatic_bulk_modulus_GPa": 241}, "ground_state": {"method": "r²SCAN", "program": "dft", "energy_above_hull_meV_per_atom": 25, "magnetic_order": "ferromagnetic"}, "notes_on_the_results": {"notes": ["With 2% less and more volume (steps of 0.02 in ln V), and the shape and atoms relaxed, in the same magnetic order, the pressure changes by +5.07 and −4.56 GPa, which is a bulk modulus of 241 GPa. Each 1% of volume changes a by 0.34%, b by 0.46% and c by 0.20%.", "The integral of the spin density's size, which is 0.25 μB per atom, changes by −3.93% when squeezed and by +4.55% when stretched, so d ln m/d ln V is 2.12. The net moment changes by +0.018 and −0.027 μB per formula unit."]}, "run_times": {"this_property": ["r²SCAN relaxation in a fixed cell, 6 runs (12 atoms, 720 k-points, spin-polarised): from 26 s (2 steps) to 39 s (4 steps) on 16 vCPUs (AMD EPYC), summing to 3.4 min."]}}